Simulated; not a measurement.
{"formula": "Na2LiAlH6", "space_group": "Fm-3m", "property": "relaxed structure and formation energy", "method": {"name": "r²SCAN", "program": "dft", "known_error": "On compounds other than oxides and halides in our tests, it missed measured formation enthalpies by 0.06 eV per atom and volumes by 1.6% on average. Its competing phases and elements may have used one too. Put on one zero, their energies agreed within 0.13 meV per atom in nine of ten, but about one magnetic run in fifty ended in another state."}, "notes": ["A learned potential took the relaxation's first steps, and DFT finished it. No distortion of lower symmetry was looked for, except any that an order of spins or orbitals brings, so the crystal may be unstable against one.", "The hull is built from a list of measured and predicted phases of these elements, in the same method. Most of those were relaxed by a learned potential and then loosely by DFT, which in a few left the potential's cell as it was.", "The formation energy leaves out zero-point energy, which matters with so much hydrogen.", "The formation energy is relative to bcc Na, bcc Li, fcc Al and H₂ molecules.", "The gap in r²SCAN is typically 20 to 30% too narrow, by our tests."], "values": {"formation_energy_eV_per_atom": -0.302, "energy_above_hull_meV_per_atom": 0, "cohesive_energy_eV_per_atom": 2.44, "band_gap_eV": 3.37, "gap_is_direct": false, "least_direct_gap_eV": 3.5, "density_g_per_cm3": 1.47, "volume_Å3_per_atom": 9.69, "magnetic_order": "none", "dimensions_of_bonding": 3, "is_polar": false, "nearest_neighbours_Å": {"Al–H": 1.74, "Li–H": 1.91, "Na–H": 2.58}, "neighbours": {"Na": "12 H at 2.58 Å [NaH₁₂ cuboctahedron]", "Li": "6 H at 1.91 Å [LiH₆ octahedron]", "Al": "6 H at 1.74 Å [AlH₆ octahedron]", "H": "1 Al at 1.74 Å, 1 Li at 1.91 Å and 4 Na at 2.58 Å"}, "shortest_distances_of_other_pairs_Å": {"Na–Li": 3.16, "Na–Al": 3.16, "Na–Na": 3.65, "Li–Al": 3.65}, "lowest_mixture_of_other_formulas": [{"formula": "Na5Al3H14", "space_group": "P4/mnc", "share_of_atoms": 0.55, "formation_energy_eV_per_atom": -0.239, "structure_is_from": "the Materials Project"}, {"formula": "Na3AlH6", "space_group": "P2_1/c", "share_of_atoms": 0.25, "formation_energy_eV_per_atom": -0.265, "structure_is_from": "the Materials Project"}, {"formula": "LiH", "space_group": "Fm-3m", "share_of_atoms": 0.2, "formation_energy_eV_per_atom": -0.468, "structure_is_from": "the Materials Project"}], "energy_above_that_mixture_meV_per_atom": -10}, "measured": ["Measured: density 1.405 g/cm³."], "structure": {"cell": {"a": 7.29}, "sites": [["Na", "8c", 0.25, 0.25, 0.25], ["Li", "4a", 0, 0, 0], ["Al", "4b", 0.5, 0.5, 0.5], ["H", "24e", 0.2617, 0, 0]], "relaxed_in": "r²SCAN", "before_relaxation": {"source": "a calculated one from the Materials Project", "space_group": "Fm-3m", "cell": {"a": 7.262}, "sites": [["Na", "8c", 0.25, 0.25, 0.25], ["Li", "4a", 0, 0, 0], ["Al", "4b", 0.5, 0.5, 0.5], ["H", "24e", 0.2614, 0, 0]]}}, "notes_on_the_results": {"notes": ["Through its 12 H, Na shares faces with 6 Na, 4 Li and 4 Al, and corners with 12 Na. Through its 6 H, Li shares faces with 8 Na, and corners with 6 Al. Through its 6 H, Al shares faces with 8 Na, and corners with 6 Li.", "Another structure of this formula, one from the Materials Project in space group P2_1/c, lies 4 meV per atom below the crystal, which counts as a tie, and has nearly the same volume.", "The relaxed crystal is itself among the listed phases, one from the Materials Project, and the Materials Project or the COD lists a sample in its space group.", "No moments survive from a start with parallel spins.", "The band gap is indirect, from X to Γ. The least direct gap lies at X."]}, "run_times": {"relaxation_and_ground_state": ["r²SCAN single point, 2 runs (10 atoms): 4 s (7×7×7 k-mesh) and 6 s (5×5×5 k-mesh, spin-polarised) on 4 vCPUs (AMD EPYC).", "r²SCAN relaxation (10 atoms, 5×5×5 k-mesh, 6 steps): 6 s on 4 vCPUs (AMD EPYC).", "r²SCAN single point with band energies, 2 runs (10 atoms, 5×5×5 k-mesh): 4 s (bands at 5 k-points) and 5 s (bands at 30 k-points) on 4 vCPUs (AMD EPYC).", "Together these used 1.7 vCPU-minutes."]}}